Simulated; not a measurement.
{"step": "AlFI2* → AlFI* + I*", "face": "Al₃Ti(110)", "about": "Part of a network of reactions for the thermal atomic layer deposition of Al3Ti on itself. The slab was cut from the crystal at rev-vdW-DF2's lattice (a = 3.833, c = 8.610 Å), and is 8.1 Å thick, with its lowest 57% of atoms held and Al outermost. In rev-vdW-DF2 it had the lowest surface energy of 23 endings of 9 low-index faces that aren't polar, each in its smallest cell, at chemical potentials midway between those of the film's equilibria with its two neighbouring solids. In rev-vdW-DF2's tests of this slab with Cl, CO and an adatom, a finer k-mesh than the energies' moved an energy of adsorption by up to 0.03 eV (1.9%), a wider cell (where the site was the same) by 0.007 eV (0.5%), and more held layers by 0.07 eV (4.5%), where the percentages are of those energies' mean size.", "method": "Plane-wave PAW DFT in our DFT code. rev-vdW-DF2 made the structures and vibrations, from starts that learned potentials proposed, and r²SCAN+rVV10, optB88-vdW and RPBE are single points on those structures. optB88-vdW is close kin to rev-vdW-DF2, so their agreement shows little, and RPBE has no dispersion, so it binds large fragments too weakly. A star marks what is adsorbed. Each fragment is alone in its cell on a clean face, where a film that grows is crowded and rough. Energies are electronic, with no zero-point energy unless they say so. The slab is Al66Ti18, with its lowest 48 atoms held, in a cell of 1.40 nm² by 25 Å, with a dipole correction. Its k-mesh is 2×2 shifted for structures and 3×3 shifted for energies, which are extrapolated from a Gaussian smearing of 0.2 eV. Each energy had a search for lower electronic states. rev-vdW-DF2's also tested for a magnet, and the other methods have spin only where it found one. Wavenumbers are with the slab held still, so by the reduced mass the stretch of a bond to one of its atoms is too low, by up to about half where that atom is much the lighter. Reactants and products are each at their lowest found, and apart, from runs that aren't among those timed here. Free molecules and solids were relaxed in rev-vdW-DF2 too, in cells and meshes of their own, and each method has one cutoff for them and the slab. Atoms count as bonded within 1.22 times the sum of their covalent radii plus 0.1 Å, and hollows of different stacking aren't told apart.", "search": "The learned potential PET-MAD began 18 scans and 40 guesses with the bonds half made, and refined the lowest, which it also tried at 24 other places. Another learned potential climbed from 32 copies of the lowest tops. DFT tried 2 of the lowest paths, and a lower one may exist. Moves between sites and conformers are taken to be faster than the step. One calculator jumped between all these structures, which is the likely cause of any warning on its trajectory's energy.", "known_errors": ["Against 15 barriers of small molecules on Ru, Rh, Ir and NiAl, derived from measurements (three are those of functionals that match molecular beams, one of them RPBE), the mean absolute error was 0.41 eV (46% of the mean size) in rev-vdW-DF2, 0.50 (55%) in r²SCAN+rVV10, 0.35 (39%) in optB88-vdW and 0.16 (18%) in RPBE. On average rev-vdW-DF2 put the 7 from the gas 0.56 eV (77%) too low, the 5 splittings on the surface 0.29 eV (31%) too low and the 3 recombinations 0.28 eV (22%) too high. In rev-vdW-DF2, 29 differences between them of over 0.2 eV (0.87 on average) were 58% off, and 86% had the right sign. So rev-vdW-DF2 missed our pass mark (0.2 eV and 25%, with differences under 50% off and 85% right in sign). RPBE met it. Trends between faces are barely tested. No measured case had a halogen, a precursor or a large ligand, or was on Mo or a silicide.", "In all 26 whole reactions that were checked against tabulated enthalpies (of metal halides, carbonyls and RuO₄), all four methods put the way from the gaseous precursor to the film too far uphill, by a mean 1.6 to 1.9 eV a molecule (47% to 57% of the mean size). Their spread doesn't show this error, and how it's shared among the steps is unknown.", "A random 162 steps were searched again on PET-MAD alone, about three times as hard and from another seed. In rev-vdW-DF2 its top was over 0.1 eV lower (about 14% of a typical barrier) in 24, and that much higher in 11. Only 10 of the lower ones were converged saddles that lead to the products, and those were at most 0.5 eV lower.", "As a test of the program alone, VASP made r²SCAN+rVV10 single points on the same structures for 1099 steps of smaller fragments without spin. Its barriers differed from our DFT code's by a mean 0.004 eV (0.6% of their mean size), and by at most 0.03."], "outcome": "The top is a saddle that was converged on DFT's forces, with a negative curvature along its mode. DFT relaxations from its two sides gave the structures before and after it. Those could stop at 0.05 eV/Å, so either may be a shelf and no true minimum.", "top_above_the_reactants_eV": {"rev-vdW-DF2": 0.18, "r²SCAN+rVV10": 0.21, "optB88-vdW": 0.18, "RPBE": 0.16, "range": "0.05 eV, 27% of their mean size (0.03 eV without RPBE)"}, "top_above_the_free_molecule_eV": {"rev-vdW-DF2": -2.22, "r²SCAN+rVV10": -2.34, "optB88-vdW": -2.2, "RPBE": -1.33, "range": "1.01 eV, 50% of their mean size (0.14 eV without RPBE)", "signs": "agree"}, "reaction_energy_eV": {"rev-vdW-DF2": 0.17, "r²SCAN+rVV10": 0.19, "optB88-vdW": 0.17, "RPBE": 0.07, "range": "0.12 eV, 80% of their mean size (0.02 eV without RPBE)", "signs": "agree"}, "rates": {"about": "By transition-state theory, at kT/h over the highest in free energy of the top and the two sides, with no tunnelling, diffusion or count of equivalent paths. Where two fragments meet, a constant is per site, and is to be multiplied by both coverages. The adsorbate's atoms vibrate harmonically on a rigid slab, with imaginary modes and those under 50 cm⁻¹ raised to that, which understates the entropy of what is loosely bound.", "°C": [200, 300, 400], "forward": {"rev-vdW-DF2_zero_point_change_to_the_top_eV": -0.01, "rev-vdW-DF2_prefactor_over_the_top_at_300_°C_per_s": "2.3e+12", "log10_rate_constant_per_s": {"rev-vdW-DF2": [10.5, 10.8, 11.1], "r²SCAN+rVV10": [10.1, 10.5, 10.8], "optB88-vdW": [10.5, 10.8, 11.1], "RPBE": [10.7, 11.0, 11.2], "range": [0.6, 0.5, 0.4], "range_without_RPBE": [0.4, 0.3, 0.3]}}, "backward": {"rev-vdW-DF2_zero_point_change_to_the_top_eV": 0.0, "rev-vdW-DF2_prefactor_over_the_top_at_300_°C_per_s": "1.4e+12", "log10_rate_constant_per_s": {"rev-vdW-DF2": [12.1, 12.1, 12.1], "r²SCAN+rVV10": [11.9, 12.0, 12.0], "optB88-vdW": [12.0, 12.1, 12.1], "RPBE": [11.3, 11.4, 11.5], "range": [0.8, 0.7, 0.6], "range_without_RPBE": [0.2, 0.1, 0.1]}}, "from_the_gas": {"about": "Of an ideal gas that is trapped at every collision, and then either leaves or takes this step, on 15 sites a nm².", "collisions_per_site_and_s_at_10_Pa": [4700.0, 4200.0, 3900.0], "log10_chance_per_collision": {"rev-vdW-DF2": [0.0, 0.0, 0.0], "r²SCAN+rVV10": [0.0, 0.0, 0.0], "optB88-vdW": [0.0, 0.0, 0.0], "RPBE": [0.0, 0.0, 0.0], "range": [0.0, 0.0, 0.0], "range_without_RPBE": [0.0, 0.0, 0.0]}}}, "in_rev-vdW-DF2": {"apart": {"AlFI2*": "Al to 4 Al and 1 Ti; F to 1 Al; I to 1 Al (×2)", "AlFI*": "Al to 4 Al and 1 Ti; F to 1 Al", "I*": "I to 2 Al"}, "along_the_path": {"before": {"eV_against_the_top_on_the_structures_mesh": -0.18, "parting_Al1–I3_Å": 2.69, "bonded": "Al to 4 Al and 1 Ti; F to 1 Al; I to 1 Al (×2)"}, "top": {"eV_against_the_top_on_the_structures_mesh": 0.0, "parting_Al1–I3_Å": 3.38, "bonded": "Al to 4 Al and 1 Ti; F to 1 Al; I to 2 Al"}, "after": {"eV_against_the_top_on_the_structures_mesh": -0.02, "parting_Al1–I3_Å": 3.78, "bonded": "Al to 4 Al and 1 Ti; F to 1 Al; I to 2 Al"}}, "at_the_top": {"bonds_to_the_slab_Å": {"Al1–Ti(s)": [2.6], "Al1–Al(s)": [2.76, 2.88, 2.9, 3.04], "F2–Al(s)": [1.93], "I3–Al(s)": [2.79, 2.98]}, "own_bonds_Å": {"Al1–F2": 1.84, "Al1–I4": 2.58}, "bader_charge_e": -1.33, "bader_charges_e": {"Al1": 0.98, "F2": -0.97, "I3": -0.66, "I4": -0.68}, "work_function_eV": {"clean": 4.3, "with_it": 4.65}, "d_band_centre_of_the_bonded_atoms_when_clean_eV": 1.23, "largest_move_of_a_slab_atom_Å": 0.16, "wavenumbers_cm-1": "23i 18 29 31 85 94 120 158 193 268 360 477", "structure_Å": "Al1 0.00 0.00 1.30; F2 -1.04 -1.41 1.88; I3 2.60 -1.78 2.52; I4 -0.13 1.72 3.22; Ti(s) 0.16 0.10 -1.29; Al(s) 1.54 2.25 -0.03; Al(s) -1.29 -2.13 0.11; Al(s) -1.23 2.28 -0.01; Al(s) 1.51 -2.05 -0.03; Al(s) 4.23 -2.03 0.04"}}, "notes": ["No barrier was sought between the gas and its adsorbed state."], "run_times": ["a search for a fragment's poses with the learned potential PET-MAD (88 atoms): 381 s on 16 vCPUs (Intel Xeon).", "a search for a step's saddles with the learned potential PET-MAD (88 atoms): 1,609 s on 16 vCPUs (Intel Xeon).", "rev-vdW-DF2 search for a saddle and its ends in our DFT code, with the learned potential PET-MAD choosing the steps (88 atoms): 224 s on 16 vCPUs (AMD EPYC).", "rev-vdW-DF2 relaxation of a slab in our DFT code (84 atoms): 22 s on 16 vCPUs (AMD EPYC).", "rev-vdW-DF2 single point on a slab in our DFT code, with a search for lower electronic states, 3 runs (84 to 88 atoms): 16 to 228 s each on 16 vCPUs (AMD EPYC).", "r²SCAN+rVV10 single point on a slab in our DFT code, with a search for lower electronic states, 2 runs (84 to 88 atoms): 87 to 132 s each on 16 vCPUs (AMD EPYC).", "optB88-vdW single point on a slab in our DFT code, with a search for lower electronic states, 2 runs (84 to 88 atoms): 23 to 32 s each on 16 vCPUs (AMD EPYC).", "RPBE single point on a slab in our DFT code, with a search for lower electronic states, 2 runs (84 to 88 atoms): 21 to 83 s each on 16 vCPUs (AMD EPYC, Intel Xeon).", "searches for saddles and their ends with a learned potential, and not DFT (88 atoms): 7 s on one shared H100.", "rev-vdW-DF2 force constants of an adsorbate by finite differences in our DFT code (88 atoms): 230 s on 16 vCPUs (AMD EPYC)."]}